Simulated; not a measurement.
{"series": "The Cu adatom on CuAl2 (θ phase)", "what_changes": "the face", "about": "These values are gathered from the members' own records, and the series may have further members that aren't given here. A pair of members is compared in the methods that have both. The methods disagree on it if two put it in opposite orders, each by more than any stated margin, and it's otherwise too close to tell if one is within that margin. Signs are counted likewise. A percentage is null where the mean size is within the margin. Agreement between methods doesn't show that they're right.", "quantities": [{"quantity": "its migration barrier in the easiest direction, in eV", "methods_and_checks": ["Plane-wave DFT, on the structures of each member's meta-GGA, which began from a learned potential's search. PBEsol and RPBE are single points. A migration barrier is the highest saddle of the lowest route found on which the defect advances without end, over the lowest form that has the same atoms, which needn't lie on that route. The faces are bare and relaxed, and are ideal cuts unless a note says otherwise. A plane's energy here is the mean of an ideal cut's two sides, so a single face of another plane can be lower. This method missed its lab check. The main method differed from 11 measured barriers of a metal's own adatom, on faces of Al, Cu, Ir, Rh and W, by 22% on average (9 too high), and gave no value for 1 more. Our limit for passing is 20%. Vacancies, formation energies and compounds' faces are unchecked."], "members": [{"member": "(001)", "note": "Its cell has 96 sites.", "r²SCAN": 0.53, "PBEsol": 0.5, "RPBE": 0.43}, {"member": "(101)", "note": "Its cell has 192 sites. In r²SCAN the Cu adatom on (101) rests at 0 K as Cu on Al's site and Al adatom, which is 0.32 eV lower, and its barrier counts from there. From the route's own lowest form its barrier is 0.85 eV in r²SCAN. Its face's top atoms have shifted, to a form that DFT puts under the ideal cut. The potential's search left paths untried or unsettled that might be lower. In r²SCAN the Al vacancy on (101) forms for under 0.15 eV, so in equilibrium this face wouldn't stay in this form.", "r²SCAN": 1.16, "PBEsol": 1.08, "RPBE": 0.88}, {"member": "(110)", "note": "Its cell has 98 sites. Its face's top atoms have shifted, to a form that DFT puts under the ideal cut.", "r²SCAN": 0.67, "PBEsol": 0.6, "RPBE": 0.49}, {"member": "(211)", "note": "Its cell has 92 sites. The potential's search left paths untried or unsettled that might be lower. In r²SCAN the Al adatom on (211) forms for under 0.15 eV, so in equilibrium this face wouldn't stay as it was cut. In r²SCAN the Cu adatom on (211) forms for under 0.15 eV, so in equilibrium this face wouldn't stay as it was cut.", "r²SCAN": 1.04, "PBEsol": 0.99, "RPBE": 0.95}], "agreement": {"margin": 0.05, "all methods": {"on_each_member's_sign": {"agree": 4, "disagree": 0}, "on_each_pair's_order": {"agree": 5, "disagree": 1}}, "PBEsol against r²SCAN": {"on_each_member's_sign": {"agree": 4, "disagree": 0}, "on_each_pair's_order": {"agree": 6, "disagree": 0}, "mean_difference": -0.0575, "mean_absolute_difference_as_percent_of_the_mean_size": 6.8, "mean_absolute_difference_in_changes_between_members_as_percent_of_their_mean_size": 7.5}, "RPBE against r²SCAN": {"on_each_member's_sign": {"agree": 4, "disagree": 0}, "on_each_pair's_order": {"agree": 5, "disagree": 1}, "mean_difference": -0.163, "mean_absolute_difference_as_percent_of_the_mean_size": 19.1, "mean_absolute_difference_in_changes_between_members_as_percent_of_their_mean_size": 28.8}}}, {"quantity": "its activation energy in the easiest direction, with its effective formation from the bulk at the exact composition, in eV", "methods_and_checks": ["Plane-wave DFT, on the structures of each member's meta-GGA, which began from a learned potential's search. PBEsol and RPBE are single points. A migration barrier is the highest saddle of the lowest route found on which the defect advances without end, over the lowest form that has the same atoms, which needn't lie on that route. The faces are bare and relaxed, and are ideal cuts unless a note says otherwise. A plane's energy here is the mean of an ideal cut's two sides, so a single face of another plane can be lower. This method missed its lab check. The main method differed from 11 measured barriers of a metal's own adatom, on faces of Al, Cu, Ir, Rh and W, by 22% on average (9 too high), and gave no value for 1 more. Our limit for passing is 20%. Vacancies, formation energies and compounds' faces are unchecked."], "members": [{"member": "(001)", "note": "Its cell has 96 sites.", "r²SCAN": 1.18, "PBEsol": 1.24, "RPBE": 0.89}, {"member": "(101)", "note": "Its cell has 192 sites. In r²SCAN the Cu adatom on (101) rests at 0 K as Cu on Al's site and Al adatom, which is 0.32 eV lower, and its barrier counts from there. From the route's own lowest form its barrier is 0.85 eV in r²SCAN. Its face's top atoms have shifted, to a form that DFT puts under the ideal cut. The potential's search left paths untried or unsettled that might be lower. In r²SCAN the Al vacancy on (101) forms for under 0.15 eV, so in equilibrium this face wouldn't stay in this form.", "r²SCAN": 1.36, "PBEsol": 1.27, "RPBE": 1.04}, {"member": "(110)", "note": "Its cell has 98 sites. Its face's top atoms have shifted, to a form that DFT puts under the ideal cut.", "r²SCAN": 1.15, "PBEsol": 1.13, "RPBE": 0.78}], "agreement": {"margin": 0.05, "all methods": {"on_each_member's_sign": {"agree": 3, "disagree": 0}, "on_each_pair's_order": {"agree": 1, "disagree": 0, "too_close_to_tell": 2}}, "PBEsol against r²SCAN": {"on_each_member's_sign": {"agree": 3, "disagree": 0}, "on_each_pair's_order": {"agree": 1, "disagree": 0, "too_close_to_tell": 2}, "mean_difference": -0.0167, "mean_absolute_difference_as_percent_of_the_mean_size": 4.6, "mean_absolute_difference_in_changes_between_members_as_percent_of_their_mean_size": 71.4}, "RPBE against r²SCAN": {"on_each_member's_sign": {"agree": 3, "disagree": 0}, "on_each_pair's_order": {"agree": 2, "disagree": 0, "too_close_to_tell": 1}, "mean_difference": -0.327, "mean_absolute_difference_as_percent_of_the_mean_size": 26.6, "mean_absolute_difference_in_changes_between_members_as_percent_of_their_mean_size": 38.1}}}]}